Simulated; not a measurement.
{"formula": "GaN", "space_group": "F-43m", "property": "point defect", "of": {"defect": "N vacancy"}, "method": {"name": "r²SCAN supercell at one k-point, searched from several starting structures in PBEsol, corrected for its size, and set against HSE06's band edges", "program": "VASP 6.6.1, with our DFT code for the band edges and the permittivity, and pydefect 0.10.1 for the correction", "known_error": "Seven anion vacancies' levels were 0.6 eV from measured ones on average; formation energies were 0.5 eV off for Schottky and Frenkel pairs, nearly all in halides, and a like calculation of neutral oxygen vacancies was 0.8 eV off."}, "notes": ["The remaining notes are on the crystal's structure and ground state.", "The gap in r²SCAN is typically 20 to 30% too narrow, by our tests."], "caution": "Some of these results are doubtful; see the notes after them.", "structure": {"cell": {"a": 4.498}, "sites": [["Ga", "4a", 0, 0, 0], ["N", "4c", 0.25, 0.25, 0.25]], "relaxed_in": "r²SCAN", "starting_structure": "a calculated one from the Open Quantum Materials Database"}, "values": {"host_band_gap_eV": 3.0, "stable_charges": [3, 2, 1, 0], "transition_levels": [{"charges": "+3/+2", "above_valence_band_eV": 0.14, "below_conduction_band_eV": 2.87}, {"charges": "+2/+1", "above_valence_band_eV": 0.29, "below_conduction_band_eV": 2.71}, {"charges": "+1/0", "above_valence_band_eV": 2.82, "below_conduction_band_eV": 0.18}], "formation_energy_with_fermi_level_at_valence_band_top_eV": {"+3": -0.44, "+2": -0.31, "+1": -0.01, "0": 2.81, "-1": 6.03}, "formation_energy_with_fermi_level_in_mid_gap_eV": 1.49, "growth_for_these_energies": {"favours_the_defect": "most", "chemical_potentials_from_elements_at_0_K_eV": {"N": -1.29}, "in_equilibrium_with": ["elemental Ga"]}, "opposite_growth": {"chemical_potentials_from_elements_at_0_K_eV": {"N": -1.03}, "in_equilibrium_with": ["N₂ gas at 1000 K and 1 bar"], "adds_to_formation_energy_eV": 0.26}, "unpaired_electrons": {"+3": 0, "+2": 1, "+1": 0, "0": 1}, "capture_of_a_carrier": {"charge_before": 2, "captures": "electron", "zero_phonon_line_eV": 2.71, "relaxation_energy_eV": 0.84, "mean_phonon_energy_meV": 38, "huang_rhys_factor": 21.8, "classical_barrier_to_nonradiative_capture_eV": 1.05, "emission_peak_if_radiative_eV": 1.87, "emission_width_at_300_K_eV": 0.53}}, "ground_state": {"method": "r²SCAN", "program": "our DFT code", "energy_above_hull_meV_per_atom": 7, "magnetic_order": "none"}, "repeats": [{"of": "the study of a defect", "report": ["With r²SCAN, our DFT code recomputed the charge states that are stable or nearly so, on VASP's structures, with its own PAW files and elemental energies. The conditions of growth, the permittivity and HSE06's shift of the band edges weren't recomputed. Our DFT code's orbitals weren't examined, so VASP's runs decide which states count, and which of them move with a band edge. VASP's values are in brackets. Counting from the valence-band top, it has (+3/+2) at 0.19 eV (0.14 eV); (+2/+1) at 0.34 eV (0.29 eV); (+1/0) at 2.86 eV (2.82 eV). The defect's formation energy in mid-gap is 1.47 eV (1.49 eV), and its emission peaks at 1.86 eV (1.87 eV). The band is 0.52 eV wide (0.53 eV) at 300 K, but that keeps the phonons' energy from VASP's forces. The light is that of the transition that was picked from VASP's levels, and its relaxation is 0.80 eV (0.84 eV).", "VASP finds no acceptor level, and the states that our DFT code repeated give none."], "run_times": {"this_calculation": ["Our DFT code, r²SCAN single point, 7 runs (1 k-point): from 9 s (53 atoms, charged cell) to 23 s (53 atoms, spin-polarised) on 4 vCPUs (AMD EPYC), summing to 1.7 min.", "pydefect, finite-size charge corrections, 5 runs: 2 to 3 s each on 4 vCPUs (Intel Xeon), summing to 13 s.", "Our DFT code, r²SCAN single point with band energies (2 atoms, 9×9×9 k-mesh, bands at 26 k-points): 4 s on 4 vCPUs (AMD EPYC).", "Together these used 8.1 vCPU-minutes."]}}], "notes_on_the_results": {"notes": ["Charges from +3 to −3 were calculated, in a supercell of 54 atoms whose images lie 9.5 Å apart. There, at one mean-value k-point, away from Γ, VASP relaxed 19 defect structures with PBEsol, and then, with r²SCAN, the best at each charge that the defect held. A relaxation stops, often at its first step in the second functional, once it is predicted to gain under 4 meV more in the first or 8 meV in the second, and that gain is counted. One that runs out of steps may have up to 50 meV left. The size correction (after Kumagai and Oba) uses a static permittivity of 9.9.", "Aligned by the mean electrostatic potential, HSE06's valence-band top lies 0.56 eV below r²SCAN's, and its conduction-band bottom 0.29 eV above r²SCAN's, whose gap is 2.15 eV with the supercell's settings. Unless it is said below, a deep level stays put while those edges move, so its depth changes by that edge's shift.", "No negative state was found to be stable in the gap (though the crossing (0/−1) lies only 0.21 eV inside the conduction band).", "At a charge of +3, its 4 nearest Ga (at first 1.95 Å away) move about 0.35 Å outwards. At a charge of +2, with one unpaired electron and 63% of the atoms' spin on four Ga and four N, its 4 nearest Ga (at first 1.95 Å away) move about 0.2 Å outwards. At a charge of +1, its 4 nearest Ga (at first 1.95 Å away) move about 0.05 Å outwards. At a charge of 0, with one unpaired electron and 44% of the atoms' spin on two Ga, its 4 nearest Ga (at first 1.95 Å away) move about 0.05 Å inwards.", "At a charge of +2 the defect can capture an electron from the conduction-band bottom, which frees 2.71 eV. The atoms then move, by 2.6 amu^½ Å in mass-weighted distance, and give 0.84 eV to phonons, so the emission peaks at 1.87 eV. Of that relaxation, 0.16 eV is the correction for the cell's size, mostly for the ions' polarisation beyond it. The motion and its forces are only those within the cell. By the forces that set off that motion, the phonons' mean energy is 38 meV, and so the Huang–Rhys factor is 22. That makes the band 0.42 eV wide at half its height in the cold, and 0.53 eV at 300 K. The two states' parabolas cross 1.0 eV up, which is the classical barrier to capture without light. Any error in HSE06's gap passes into these energies. Stiff modes rule the phonons' mean energy, so the Huang–Rhys factor is a lower bound. In our tests in GaN, this method's emission peaks were 0.15 to 0.9 eV too low.", "That near the valence-band top, and at so high a charge, (+3/+2) and (+2/+1) may not lie in the gap at all, given the error of the correction for the cell's size.", "With the Fermi level at the valence-band top, the formation energy is 10.14 eV at a charge of −2 and 14.61 eV at −3. By these runs those charges are never stable, and in a larger cell the defect may not keep them.", "N₂ is taken as no richer than at 1000 K and 1 bar, and all else is at 0 K. With the Fermi level less than 0.15 eV above the valence-band top its energy is below zero, so it would form until it had pushed the Fermi level back.", "The level (+3/+2) lies inside r²SCAN's own valence band, and would leave the gap if it moved with that edge to HSE06's. The level (+2/+1) lies inside r²SCAN's own valence band, and would leave the gap if it moved with that edge to HSE06's. The charge +2 is stable by only 0.08 eV, which is within this method's error, so it may not be stable at all. HSE06 often makes so wide a gap too narrow, by a few tenths of an eV or, in the widest, by over 2 eV, so levels may lie further from one edge or both than is given, and one just inside the true gap may be missed. The edges' error also passes into the formation energies of charged states, and of those with a shallow or localised carrier.", "The remaining notes are on the crystal's structure and ground state.", "The crystal lies 7 meV per atom above another structure of this formula, one from the Materials Project in space group P6_3mc."]}, "run_times": {"this_property": ["Our DFT code, r²SCAN single point (2 atoms, 7×7×7 k-mesh): 3 s on 4 vCPUs (Intel Xeon 6975P-C).", "Our DFT code, HSE06 single point (2 atoms, 7×7×7 k-mesh): 2 s on 16 vCPUs (AMD EPYC).", "Our DFT code, r²SCAN single point with band energies (2 atoms, 9×9×9 k-mesh, bands at 4 k-points): 5 s on 4 vCPUs (AMD EPYC).", "Our DFT code, r²SCAN DFPT Γ-point phonons, permittivity and Born charges with their ground state (2 atoms, 9×9×9 k-mesh, 9×9×9 k-mesh for the density and further k-points of its own for the field's response): 14 s on 4 vCPUs (Intel Xeon Platinum 8124M).", "pydefect, finite-size charge corrections, 24 runs: 2 to 3 s each on 4 vCPUs (AMD EPYC), summing to 54 s.", "Its runs, timed or not, include those on the perfect crystal, and any on an element, but not those behind its hull of competing phases."]}}